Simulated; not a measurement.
{"formula": "Na3Rh(NO2)6", "space_group": "R-3m", "property": "Seebeck coefficient against doping and temperature", "of": {"carriers": "holes"}, "method": {"name": "Boltzmann equation at a constant relaxation time, on r²SCAN's bands with spin–orbit coupling", "program": "The DFT code and BoltzTraP2 26.3.1", "known_error": "In our only tests with gaps over 1 eV in r²SCAN, on three oxides and TiCoSb, whose gaps reach 2.2 eV, it fell short of all 14 measured coefficients, typically by a third."}, "notes": ["BoltzTraP2 interpolated the bands from 114 k-points that symmetry leaves distinct, and misses further points near the edges by about 1 meV.", "Each mass is that of one parabolic band with as many holes and the same conductivity or Seebeck coefficient.", "The values without an axis are for grains of all orientations side by side.", "While one sign of carrier conducts, the coefficient depends on how the relaxation time changes with energy, and not on its length. The second set of values has scattering in proportion to the density of states, which in doped crystals missed measurements by more, nearly always falling short, and sometimes had the wrong sign.", "Doping only moves the Fermi level in the static crystal's bands, which is crude at 10²¹ per cm³. Phonon drag and polarons are left out, and whether the crystal can be so doped or so heated isn't calculated.", "The remaining notes are on the crystal's structure and ground state.", "In our tests on compounds of Rh, Ir, Pd, Pt or Au with oxygen or a halogen, the gap in r²SCAN was typically 30 to 50% narrower than HSE06's, which may itself be too wide."], "caution": "Some of these results are doubtful; see the notes after them.", "structure": {"cell": {"a": 7.945, "c": 14.718}, "sites": [["Na", "3a", 0, 0, 0], ["Na", "6c", 0, 0, 0.2328], ["Rh", "3b", 0, 0, 0.5], ["N", "18h", 0.1259, 0.8741, 0.5773], ["O", "18h", 0.1244, 0.8756, 0.6607], ["O", "18h", 0.1283, 0.8717, 0.1291]], "relaxed_in": "r²SCAN", "starting_structure": "a measured one from the Crystallography Open Database"}, "values": {"net_doping_per_cm3": [1e+18, 1e+19, 1e+20, 1e+21], "seebeck_coefficient_microvolt_per_K": {"300 K": [742, 544, 346, 149], "600 K": [787, 589, 390, 189], "900 K": [807, 608, 410, 208]}, "seebeck_coefficient_with_scattering_by_density_of_states_microvolt_per_K": {"300 K": [696, 498, 306, 136], "600 K": [789, 591, 394, 202], "900 K": [820, 622, 423, 225]}, "seebeck_coefficient_by_axis_microvolt_per_K": {"a": {"300 K": [736, 537, 339, 142], "600 K": [783, 585, 386, 186], "900 K": [806, 608, 409, 208]}, "c": {"300 K": [750, 552, 354, 158], "600 K": [792, 594, 395, 193], "900 K": [808, 610, 411, 208]}}, "conductivity_over_relaxation_time_1e18_per_ohm_m_s": {"300 K": [0.01, 0.1, 1.0, 9.6], "600 K": [0.0083, 0.083, 0.82, 7.7], "900 K": [0.0069, 0.069, 0.69, 6.5]}, "conductivity_over_relaxation_time_by_axis_1e18_per_ohm_m_s": {"a": {"300 K": [0.0089, 0.089, 0.88, 8.1], "600 K": [0.0068, 0.068, 0.68, 6.3], "900 K": [0.0056, 0.056, 0.56, 5.2]}, "c": {"300 K": [0.013, 0.13, 1.3, 13], "600 K": [0.011, 0.11, 1.1, 11], "900 K": [0.0094, 0.094, 0.94, 8.9]}}, "fermi_level_below_the_valence_band_top_eV": {"300 K": [-0.16, -0.1, -0.04, 0.04], "600 K": [-0.37, -0.25, -0.13, 0.0], "900 K": [-0.59, -0.42, -0.24, -0.04]}, "conductivity_mass_in_electron_masses": {"300 K": [2.7, 2.7, 2.8, 2.9], "600 K": [3.4, 3.4, 3.4, 3.6], "900 K": [4.1, 4.1, 4.1, 4.4]}, "seebeck_mass_in_electron_masses": {"300 K": [6.8, 6.8, 6.8, 6.1], "600 K": [4.9, 4.9, 4.8, 4.4], "900 K": [3.8, 3.8, 3.7, 3.4]}, "highest_power_factor_over_relaxation_time_1e10_W_per_m_K2_s": {"300 K": 22, "600 K": 28, "900 K": 28}, "doping_at_that_power_factor_per_cm3": {"300 K": 7e+20, "600 K": 1e+21, "900 K": 1e+21}, "seebeck_coefficient_at_that_power_factor_microvolt_per_K": {"300 K": 178, "600 K": 192, "900 K": 208}, "gap_of_these_bands_eV": 2.99}, "ground_state": {"method": "r²SCAN", "program": "dft", "energy_above_hull_meV_per_atom": 65, "magnetic_order": "none"}, "notes_on_the_results": {"notes": ["The bands have a gap of 2.99 eV, against a gap of 3.01 eV without spin–orbit coupling.", "Within 0.3 eV of their top, the valence bands have maxima at the zone-boundary point k = (0, 0, 1.5) (one valley) and at the zone-boundary point k = (0, 0, 1.5) (one valley, 0.03 eV lower). Here k is in the reciprocal axes of the conventional cell. Valleys with a barrier of under 15 meV between them count as one.", "The highest power factor is sought among the dopings of 10¹⁷ to 10²¹ per cm³ that give the coefficient the carriers' own sign, and leave the Fermi level within 0.5 eV of the gap. At 900 K it is still rising at one of those limits."]}, "run_times": {"this_property": ["r²SCAN+SOC single point with band energies, 2 runs (22 atoms, 50 k-points): 14 s (bands at 26 k-points) and 41 s (bands at 112 k-points) on 16 vCPUs (AMD EPYC).", "BoltzTraP2, band interpolation and Boltzmann transport (22 atoms, 17 bands, 114 irreducible k-points): 4 s on 4 vCPUs (Intel Xeon).", "BoltzTraP2, band interpolation and search for valleys (22 atoms, 17 bands, 114 irreducible k-points): 2 s on 4 vCPUs (Intel Xeon).", "Together these used 15 vCPU-minutes."]}}